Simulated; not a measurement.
{"formula": "Ca3LaPd2", "space_group": "Pmc2_1", "property": "optical response and colour of a metal", "method": {"name": "r²SCAN", "program": "dft", "known_error": "In our tests on 21 metals, its reflectance near 633 nm missed the measured one by 4 percentage points in the median, but by 19 to 28 in copper, TiN and AuAl₂, and in an earlier test by 38 in VN."}, "notes": ["The spectrum is that of independent particles, without local fields or spin–orbit coupling. The free electrons' damping isn't calculated, but taken as 0.1 eV. The transitions between bands are smeared by 0.1 eV, and their lifetimes, which would smooth peaks and dips, are left out.", "A reflectance is a flat surface's at normal incidence, and the colour is that of its mirror reflection in daylight. They and ε are means over polarisations. The film is free-standing and has that mean ε, and the sunlight is AM1.5G. The sphere is far smaller than the wavelength, and a value for a range is a mean over photon energy. The dip is the lowest clear local minimum from 390 to 750 nm, and its place is only rough.", "r²SCAN misplaces the f levels of La, so the transitions from or to them are unreliable.", "The lowest plasmon is taken as the first energy at which ε₁ rises through zero with an ε₂ under 2, or under 5 if that zero is sharp. The strongest peak of energy loss can lie far higher. Over 8 eV ε₁ often grazes zero, so the plasmon can be many eV wide, and another zero could have counted. Its energy hasn't been tested against measurement."], "structure": {"cell": {"a": 4.598, "b": 9.462, "c": 7.673}, "sites": [["Ca", "2a", 0, 0.0834, 0], ["Ca", "2a", 0, 0.3128, 0.3791], ["Ca", "2b", 0.5, 0.1715, 0.6655], ["La", "2b", 0.5, 0.4173, 0.0377], ["Pd", "2a", 0, 0.369, 0.7732], ["Pd", "2b", 0.5, 0.1475, 0.2579]], "relaxed_in": "r²SCAN", "starting_structure": "a calculated one from the Alexandria database"}, "values": {"unscreened_plasma_energy_of_free_electrons_eV": 2.04, "least_unscreened_plasma_energy_over_polarisations_eV": 1.93, "polarisation_of_plasmon_and_onset": "none, as they are those of the mean ε", "lowest_plasmon_eV": 9.54, "interband_onset_eV": null, "reflectance_percent": {"450 nm": 38, "550 nm": 52, "633 nm": 64, "650 nm": 65}, "permittivity_at_633_nm": {"ε1": -8.0, "ε2": 9.5}, "dip_in_reflectance": {"wavelength_nm": 410, "reflectance_percent": 36}, "interband_ε2": {"0.5 eV": 74, "0.75 eV": 48, "1 eV": 34, "1.25 eV": 26, "1.5 eV": 22, "2 eV": 8.9, "3 eV": 6.8, "5 eV": 4.7}, "plasmonic_quality_−ε1/ε2_at_633_nm": 0.84, "colour_CIELAB": {"L*": 78, "a*": 5, "b*": 16, "C*": 17}, "sunlight_absorbed_by_an_opaque_piece_percent": 41, "daylight_through_a_10_nm_film_percent": 47, "width_of_hyperbolic_range_eV": 0.0, "absorption_of_a_small_sphere_in_water_um2_per_um3": {"400 to 700 nm": 32, "700 to 1350 nm": 5.9}, "mean_interband_ε2_from_800_to_2500_nm": 38}, "ground_state": {"method": "r²SCAN", "program": "dft", "energy_above_hull_meV_per_atom": 58, "magnetic_order": "none"}, "notes_on_the_results": {"notes": ["The free electrons' plasma energy is 2.04 eV (2.1 along a, 1.9 along b and 2.1 along c). The mean ε₁ first rises through zero at 0.12 eV, but with an ε₂ of 284 that is too damped to count as a plasmon. The lowest zero that is sharp, or has little loss, is the plasmon at 9.54 eV.", "The mean ε₂ of the transitions between bands is already over 1 at 0.3 eV, the lowest energy that is looked at, so no onset is given. A clear window, in which it stays under 1 just above the plasmon, is looked for only where the plasmon lies under 5 eV.", "At 633 nm, depending on the polarisation, it reflects 68% along a, 61% along b and 63% along c, a contrast of 7 points.", "The absorption of a small sphere of it in water has no strong, clear peak between 0.5 and 5 eV, but rises to 100 μm² per μm³ by 5 eV. The sphere's plasmon needs ε₁ near −3.5 and a small ε₂.", "From 2.79 eV to 3.37 eV, ε₁ is negative for one polarisation and positive for another, and that is the widest of several such stretches. But to count as hyperbolic it has to be larger in size than ε₂ in both, and no such range is 0.05 eV wide. Within that stretch it comes nearest at 3.24 eV, where ε is −0.35 + 6.7i along a, 0.41 + 7.4i along b and 0.30 + 8.4i along c."]}, "run_times": {"this_property": ["r²SCAN single point with independent-particle optics (12 atoms, 200 k-points, 100-point k-mesh for the optics, 243 bands, k·p interpolation between the k-points): 2.7 min on 4 vCPUs (AMD EPYC)."]}}